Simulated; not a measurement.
{"formula": "PtAu2F8", "space_group": "P-1", "property": "electronic permittivity and Born charges", "method": {"name": "HSE06 perturbation theory, with the ions held, on the structure from r²SCAN+rVV10", "program": "dft", "known_error": "In our tests of HSE06 on 19 crystals without moments, the electronic permittivity was typically 2% from the measured one, and at worst 35% too low."}, "notes": ["The indices and the reflectance, at normal incidence, hold well below the gap and above the vibrations, and the polarisability is by Clausius and Mossotti's relation. A single permittivity is a mean over directions, and the single index and the reflectance follow from the mean electronic permittivity. The principal indices are listed lowest first, and the birefringence is their spread.", "Tensors have x along a and y in the plane of a and b, and a Born tensor is that of the atom at its site's listed position, with a row for each direction of the field. An element's sites are numbered in the structure's order.", "The structure's stability wasn't tested in HSE06.", "The values leave out spin–orbit coupling."], "caution": "Some of these results are doubtful; see the notes after them.", "structure": {"cell": {"a": 5.386, "b": 5.648, "c": 6.161, "alpha": 82.35, "beta": 76.6, "gamma": 56.22}, "sites": [["Pt", "1a", 0, 0, 0], ["Au", "2i", 0.2531, 0.5163, 0.5904], ["F", "2i", 0.1634, 0.93, 0.2663], ["F", "2i", 0.2153, 0.4015, 0.32], ["F", "2i", 0.2862, 0.614, 0.8807], ["F", "2i", 0.2661, 0.1193, 0.8391]], "relaxed_in": "r²SCAN+rVV10", "starting_structure": "a calculated one from the Alexandria database"}, "values": {"electronic_permittivity": 4.28, "refractive_index": 2.07, "principal_refractive_indices": [1.726, 1.952, 2.458], "birefringence": 0.732, "reflectance_below_the_gap": 0.121, "electronic_polarisability_Å3_per_formula_unit": 18.9, "electronic_permittivity_tensor": [[5.85, 0.13, -0.62], [0.13, 3.03, 0.17], [-0.62, 0.17, 3.95]], "born_charges_e": [{"site": "Pt", "mean": 3.4, "tensor": [[3.52, -0.07, -0.23], [0.33, 2.93, -0.01], [-0.48, 0.95, 3.74]]}, {"site": "Au", "mean": 2.82, "tensor": [[4.16, 0.42, 0.93], [0.22, 1.73, 0.23], [0.3, -0.05, 2.56]]}, {"site": "F1", "mean": -1.0, "tensor": [[-0.74, 0.24, -0.62], [0.23, -0.81, 0.29], [-0.61, 0.17, -1.46]]}, {"site": "F2", "mean": -1.49, "tensor": [[-3.54, -0.22, -1.31], [0.05, -0.39, -0.15], [0.03, -0.03, -0.52]]}, {"site": "F3", "mean": -0.88, "tensor": [[-0.05, 0.18, 0.27], [-0.09, -1.2, -0.77], [-0.31, -1.04, -1.4]]}, {"site": "F4", "mean": -1.14, "tensor": [[-1.59, -0.59, 0.84], [-0.58, -0.79, 0.41], [0.84, 0.47, -1.05]]}]}, "ground_state": {"method": "r²SCAN+rVV10", "program": "dft", "energy_above_hull_meV_per_atom": 46, "magnetic_order": "none"}, "notes_on_the_results": {"notes": ["Light that passes straight through the layers has indices of 1.911 and 2.416, which differ by 0.505.", "Where the gap without exact exchange is narrow or closed, as it is here, HSE06's electronic permittivity can be far off.", "The remaining notes are on the crystal's structure and ground state.", "In r²SCAN+rVV10, a gap as narrow as this crystal's is often half the real one, or less."]}, "run_times": {"this_property": ["HSE06 single point (11 atoms, 60 k-points): 15 s on 16 vCPUs (AMD EPYC).", "HSE06 DFPT permittivity and Born charges with their ground state (11 atoms, 60 k-points, further k-points of its own for the field's response): 3.2 min on 16 vCPUs (AMD EPYC).", "Together these used 55 vCPU-minutes."]}}